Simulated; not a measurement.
{"formula": "Cu6As4S9", "space_group": "P1", "property": "point defect", "of": {"defect": "S vacancy", "site": ["S", "1a", 0.2493, 0.4914, 1.0094]}, "method": {"name": "HSE06 supercell at one k-point, with the atoms held where r²SCAN left them after a search in PBEsol, and corrected for its size", "program": "VASP 6.6.1, with our DFT code for the band gap and the permittivities, and pydefect 0.10.1 for the correction", "known_error": "Seven anion vacancies' levels were 0.5 eV from measured ones on average."}, "notes": ["VASP then ran HSE06 on one of the defect's structures and on the perfect cell, with the atoms held. Those are the states that were stable in r²SCAN or might become so, and the hybrid hasn't tested any other charge. The valence-band top is the perfect cell's highest level, moved by r²SCAN's step from its k-point to the true top, and the gap of 1.1 eV is HSE06's by our DFT code.", "The remaining notes are on the crystal's structure and ground state.", "r²SCAN puts Cu's and Ag's filled d levels too high, so such a compound's gap is typically 0.6 to 1.1 eV too narrow, and can close."], "caution": "Some of these results are doubtful; see the notes after them.", "values": {"host_band_gap_eV": 1.11, "stable_charges": [0], "further_charges_may_be_stable": true, "transition_levels": []}, "structure": {"cell": {"a": 9.078, "b": 9.07, "c": 9.829, "alpha": 90.11, "beta": 107.75, "gamma": 109.44}, "sites": [["Cu", "1a", 0, 0, 0], ["Cu", "1a", 0.0441, 0.3502, 0.8063], ["Cu", "1a", 0.1327, 0.0503, 0.3971], ["Cu", "1a", 0.3369, 0.4508, 0.5994], ["Cu", "1a", 0.378, 0.7764, 0.4043], ["Cu", "1a", 0.4468, 0.143, 0.1904], ["Cu", "1a", 0.4979, 0.4978, 0.9969], ["Cu", "1a", 0.5759, 0.1692, 0.6014], ["Cu", "1a", 0.647, 0.5259, 0.3848], ["Cu", "1a", 0.6911, 0.9051, 0.1918], ["Cu", "1a", 0.8043, 0.5962, 0.8066], ["Cu", "1a", 0.8518, 0.9369, 0.6099], ["As", "1a", 0.091, 0.6983, 0.6134], ["As", "1a", 0.1764, 0.3894, 0.2177], ["As", "1a", 0.2558, 0.7536, 0.999], ["As", "1a", 0.2811, 0.0657, 0.7817], ["As", "1a", 0.5095, 0.8319, 0.7843], ["As", "1a", 0.756, 0.2549, 1.0007], ["As", "1a", 0.8713, 0.2854, 0.3738], ["As", "1a", 0.9286, 0.6106, 0.2052], ["S", "1a", 0.054, 0.1022, 0.8004], ["S", "1a", 0.0816, 0.4387, 0.5982], ["S", "1a", 0.1313, 0.7963, 0.3941], ["S", "1a", 0.2015, 0.1509, 0.2019], ["S", "1a", 0.2493, 0.4914, 1.0094], ["S", "1a", 0.3359, 0.1976, 0.6002], ["S", "1a", 0.4014, 0.5328, 0.3963], ["S", "1a", 0.4363, 0.8856, 0.2058], ["S", "1a", 0.4889, 0.2433, 0.9887], ["S", "1a", 0.549, 0.5988, 0.7955], ["S", "1a", 0.5932, 0.9258, 0.5995], ["S", "1a", 0.6343, 0.2735, 0.4048], ["S", "1a", 0.6999, 0.6543, 0.1972], ["S", "1a", 0.7409, 0.9893, 0.9866], ["S", "1a", 0.7831, 0.3352, 0.7942], ["S", "1a", 0.8367, 0.6815, 0.5946], ["S", "1a", 0.8799, 0.0429, 0.4027], ["S", "1a", 0.9964, 0.7473, 0.0107]], "relaxed_in": "r²SCAN", "starting_structure": "a measured one from the Crystallography Open Database"}, "ground_state": {"method": "r²SCAN", "program": "our DFT code", "energy_above_hull_meV_per_atom": 32, "magnetic_order": "none"}, "notes_on_the_results": {"notes": ["Charges from +2 to 0 were calculated, in a supercell of 76 atoms whose images lie 10.5 Å apart. There, at one mean-value k-point, away from Γ, VASP relaxed eight defect structures with PBEsol, and then, with r²SCAN, the best at each charge that the defect held. A relaxation stops, often at its first step in the second functional, once it is predicted to gain under 4 meV more in the first or 8 meV in the second, and that gain is counted. One that runs out of steps may have up to 50 meV left. The size correction (after Kumagai and Oba) uses a static permittivity of 13.0 to 15.3 by axis, from our DFT code's perturbation theory with r²SCAN. That functional gives this crystal a direct gap of only 0.52 eV, so the permittivity is a rough one, from a coarse k-mesh that avoids the points of high symmetry. Of three sites it is on the one that is lowest at a charge of +2, by 0.32 and 0.43 eV in PBEsol. Its other charges were started only there, and on another site its levels may differ. Of the 18 sites that S has, only three were calculated.", "The defect seems to be neutral at every Fermi level, with no level found in the gap. No positive state was found to be stable in the gap. No negative state was found to be stable in the gap.", "Counting from the valence-band top, the study from r²SCAN's energies, in the same gap, has no level in the gap.", "At a charge of 0, its 2 nearest Cu (at first 2.28 Å away) move about 0.6 Å outwards, and its 2 nearest As (at first 2.36 to 2.43 Å away) move by up to 0.5 Å inwards.", "No run was made at a negative charge, since the search stops where PBEsol shows no level of the defect's own for more electrons, so such a state isn't ruled out.", "The study in r²SCAN has these doubts, which the hybrid hasn't tested. With the Fermi level at the conduction-band bottom, As on S's site and a distant vacancy of As together cost 2.1 eV less, so there this vacancy may turn into such a pair. A separate search, for the crystal's doping limits, found this defect lower, with a formation energy at the valence-band top of 2.50 eV at a charge of −2, though perhaps on another site. So a stable charge or a level may be missing or wrong here."]}, "run_times": {"this_property": ["Our DFT code, r²SCAN single point (38 atoms, 18 k-points): 11 s on 16 vCPUs (AMD EPYC).", "Our DFT code, HSE06 single point with band energies (38 atoms, 12 k-points, bands at 3 k-points): 6.2 min on 32 vCPUs (AMD EPYC).", "Our DFT code, r²SCAN single point with band energies (38 atoms, 36 k-points, bands at 4 k-points): 49 s on 16 vCPUs (AMD EPYC).", "Our DFT code, r²SCAN DFPT permittivity and Born charges with their ground state (38 atoms, 12 k-points): 25 min on 16 vCPUs (AMD EPYC).", "Our DFT code, r²SCAN DFPT Γ-point phonons with their ground state (38 atoms, 12 k-points): 8.3 min on 16 vCPUs (AMD EPYC).", "pydefect, finite-size charge corrections, 5 runs: 2 s each on 4 vCPUs, summing to 10 s.", "Its runs, timed or not, include those on the perfect crystal, and the semilocal search for the defect's structures."]}}